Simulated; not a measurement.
{"formula": "Pd9Ga2Sb", "space_group": "P4/mmm", "property": "relaxed structure and formation energy", "method": {"name": "r²SCAN", "program": "dft", "known_error": "On alloys and other crystals with few anions or none in our tests, it missed measured formation enthalpies by 0.05 eV per atom and volumes by 1.5% on average. Its competing phases and elements may have used any of our builds. Put on one zero, their energies agreed within 0.13 meV per atom in nine of ten, but about one magnetic run in fifty ended in another state."}, "notes": ["A learned potential took the relaxation's first steps, and DFT finished it. No distortion of lower symmetry was looked for, except any that an order of spins or orbitals brings, so the crystal may be unstable against one.", "The values with spin–orbit coupling rest on a further run, with no atom moved. All the others leave it out.", "The hull is built from a list of measured and predicted phases of these elements, in the same method. Most of those were relaxed by a learned potential and then loosely by DFT, which in a few left the potential's cell as it was.", "In our tests the cohesive energies of 22 transition metals missed by 0.4 eV per atom on average, and a compound carries its elements' errors in proportion.", "The states at the Fermi level are averaged over about 0.1 eV.", "A label such as Pd1 counts that element's sites, in the structure's order.", "The formation energy is relative to fcc Pd (ferromagnetic in r²SCAN, unlike the real metal; the moments lower that metal by about 10 meV per Pd atom), α-Ga and rhombohedral Sb.", "Our list of phases has no other structure of this formula, so none was compared."], "structure": {"cell": {"a": 3.94, "c": 11.726}, "sites": [["Pd", "1a", 0, 0, 0], ["Pd", "2e", 0, 0.5, 0.5], ["Pd", "2g", 0, 0, 0.3364], ["Pd", "4i", 0, 0.5, 0.1738], ["Ga", "2h", 0.5, 0.5, 0.3411], ["Sb", "1c", 0.5, 0.5, 0]], "relaxed_in": "r²SCAN", "before_relaxation": {"source": "a calculated one from the Alexandria database", "space_group": "P4/mmm", "cell": {"a": 3.976, "c": 11.838}, "sites": [["Pd", "1a", 0, 0, 0], ["Pd", "2e", 0, 0.5, 0.5], ["Pd", "2g", 0, 0, 0.3358], ["Pd", "4i", 0, 0.5, 0.1732], ["Ga", "2h", 0.5, 0.5, 0.3413], ["Sb", "1c", 0.5, 0.5, 0]]}}, "values": {"formation_energy_eV_per_atom": -0.44, "energy_above_hull_meV_per_atom": 43, "cohesive_energy_eV_per_atom": 4.2, "band_gap_eV": 0.0, "states_at_fermi_level_per_eV_per_atom": 0.67, "unenhanced_sommerfeld_coefficient_mJ_per_K2_per_mol_of_atoms": 1.58, "density_g_per_cm3": 11.12, "volume_Å3_per_atom": 15.17, "magnetic_order": "none", "formation_energy_with_spin_orbit_eV_per_atom": -0.436, "band_gap_with_spin_orbit_eV": 0.0, "states_at_fermi_level_with_spin_orbit_per_eV_per_atom": 0.64, "dimensions_of_bonding": 3, "is_polar": false, "nearest_neighbours_Å": {"Pd–Ga": 2.71, "Pd–Pd": 2.74, "Pd–Sb": 2.79}, "neighbours": {"Pd1": "4 Sb at 2.79 Å and 8 Pd at 2.83 Å [cuboctahedron]", "Pd2": "4 Ga at 2.71 Å and 8 Pd (4 at 2.75 and 4 at 2.79 Å) [cuboctahedron]", "Pd3": "8 Pd (4 at 2.74 and 4 at 2.75 Å) and 4 Ga at 2.79 Å [cuboctahedron]", "Pd4": "8 Pd (2 at 2.74, 4 at 2.79 and 2 at 2.83 Å), 2 Ga at 2.78 Å and 2 Sb at 2.83 Å [cuboctahedron]", "Ga": "12 Pd (4 at 2.71, 4 at 2.78 and 4 at 2.79 Å) [cuboctahedron]", "Sb": "12 Pd (4 at 2.79 and 8 at 2.83 Å) [cuboctahedron]"}, "shortest_distances_of_other_pairs_Å": {"Ga–Ga": 3.73, "Sb–Sb": 3.94, "Ga–Sb": 4.0}, "lowest_mixture_of_other_formulas": [{"formula": "Pd13Ga5", "space_group": "C2/m", "share_of_atoms": 0.6, "formation_energy_eV_per_atom": -0.558, "structure_is_from": "the Materials Project"}, {"formula": "Pd5Sb", "space_group": "C2/m", "share_of_atoms": 0.22, "formation_energy_eV_per_atom": -0.315, "structure_is_by_analogy": true}, {"formula": "Pd20Sb7", "space_group": "R-3", "share_of_atoms": 0.18, "formation_energy_eV_per_atom": -0.439, "structure_is_from": "the Materials Project"}], "energy_above_that_mixture_meV_per_atom": 43}, "notes_on_the_results": {"notes": ["The relaxed crystal is itself among the listed phases, one from Alexandria.", "No lower state came from starting with parallel spins."]}, "run_times": {"relaxation_and_ground_state": ["The learned potential PET-MAD, first guess at the structure, which DFT may not use (12 atoms): 12 s on 4 vCPUs (AMD EPYC).", "r²SCAN single point, 5 runs (12 atoms): from 11 s (243 k-points, light settings) to 24 s (243 k-points, spin-polarised, light settings) on 4 vCPUs (Intel Xeon), summing to 96 s.", "r²SCAN relaxation (12 atoms, 196 k-points, 5 steps): 11 s on 16 vCPUs (Intel Xeon).", "r²SCAN single point with band energies (12 atoms, 256 k-points, bands at 126 k-points): 12 s on 16 vCPUs (Intel Xeon).", "r²SCAN single point with density of states (12 atoms, 128 k-points, 1,024-point k-mesh for the density of states): 17 s on 16 vCPUs (Intel Xeon).", "r²SCAN+SOC single point with density of states (12 atoms, 128 k-points, 1,024-point k-mesh for the density of states): 38 s on 16 vCPUs (Intel Xeon).", "Together these used 28 vCPU-minutes."]}}